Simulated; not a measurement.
{"formula": "CaAlSiH", "space_group": "P3m1", "property": "surface energy and band edges", "of": {"face": "(0 0 0 1)", "terminations": ["half a plane of Ca, with H at 0.43 Å beneath it as cut", "half a plane of Ca, with Si at 2.05 Å beneath it as cut"]}, "method": {"name": "r²SCAN on a slab", "program": "dft"}, "notes": ["Those differ slightly, which adds to the error of any difference between the runs, and can by itself fail a check.", "The cut leaves half of one plane on each side, and a face that ends in a whole plane can have very different values.", "The slab's two sides differ, so its energy and stress are their means, and any pair of numbers is in the order of the terminations.", "The slab is bare and stoichiometric. A learned potential (PET-OMat) chose its cut."], "caution": "Some of these results are doubtful; see the notes after them.", "structure": {"cell": {"a": 4.126, "c": 4.732}, "sites": [["Ca", "1a", 0, 0, 0], ["Al", "1b", "1/3", "2/3", 0.4578], ["Si", "1c", "2/3", "1/3", 0.5671], ["H", "1b", "1/3", "2/3", 0.0916]], "relaxed_in": "r²SCAN", "starting_structure": "a calculated one from the Materials Project", "slab": {"atoms": 40, "thickness_A": 23.7, "surface_cell": {"a": 4.13, "b": 7.15, "gamma": 90.0}}}, "values": {"mean_surface_energy_J_per_m2": null, "ionisation_energy_eV": null, "electron_affinity_eV": null}, "ground_state": {"method": "r²SCAN", "program": "dft", "energy_above_hull_meV_per_atom": 5, "magnetic_order": "none"}, "notes_on_the_results": {"notes": ["As cut, the slab has an electric field inside, from a polar cut or from charge that passes between its sides, and it wasn't relaxed. Another termination of this face needn't have one. Such a field tilts a slab's levels, and makes its energy depend on its thickness. So its figures are unreliable, and none is given as a value.", "The cut breaks 10.2 Ca–H (2.42 Å) and 10.2 Ca–Si (3.14 Å) bonds per nm², besides 10.2 Ca–Al (3.22 Å) contacts, for the two new faces together.", "The remaining notes are on the crystal's structure and ground state.", "At its size, the gap in r²SCAN is typically 20 to 40% too narrow, by our tests, and can be under half the real one."], "on_the_method": {"known_error": "None applies, since it gives no value."}}, "run_times": {"this_property": ["The learned potential PET-OMat, first guess at the structure, which DFT may not use (4 atoms): 9 s on 4 vCPUs (Intel Xeon).", "The learned potential PET-OMat, screening and relaxations of candidate slabs, 5 runs (at most 128 atoms): from 48 s (1 face) to 3.4 min (13 faces) on 16 vCPUs (AMD EPYC), summing to 7.7 min.", "r²SCAN single point, 14 runs: from 14 s (16 atoms, 16 k-points, cell with vacuum) to 2.3 min (4 atoms, 4,508 k-points) on 4 vCPUs (Intel Xeon), summing to 9.8 min.", "r²SCAN single point, 18 runs: from 12 s (20 atoms, 196 k-points, cell with vacuum) to 3.0 min (64 atoms, 70 k-points, cell with vacuum) on 16 vCPUs, summing to 16 min.", "r²SCAN single point, 3 runs: from 3 s (4 atoms, 392 k-points) to 32 s (4 atoms, 3,234 k-points) on 4 vCPUs, summing to 47 s.", "r²SCAN single point, 2 runs (40 atoms, cell with vacuum): 65 s (28 k-points) and 1.9 min (112 k-points) on 16 vCPUs (Intel Xeon).", "r²SCAN relaxation in a fixed cell, 8 runs (cell with vacuum): from 11 s (16 atoms, 30 k-points, 5 steps) to 62 s (40 atoms, 45 k-points, 5 steps) on 16 vCPUs, summing to 3.6 min.", "r²SCAN single point with band energies, 2 runs (cell with vacuum): 14 s (24 atoms, 42 k-points, bands at 33 k-points) and 4.0 min (40 atoms, 98 k-points, bands at 26 k-points) on 16 vCPUs.", "r²SCAN single point with band energies (4 atoms, 288 k-points, bands at 1 k-point): 7 s on 4 vCPUs (Intel Xeon).", "HSE06 single point with band energies (4 atoms, 288 k-points, bands at 1 k-point): 8 s on 16 vCPUs (AMD EPYC).", "HSE06 single point, 3 runs (cell with vacuum): from 28 s (16 atoms, 16 k-points) to 50 s (28 atoms, 15 k-points) on 16 vCPUs, summing to 2.1 min.", "Together these used 11 vCPU-hours.", "These runs were for 7 cuts of its faces together."]}}